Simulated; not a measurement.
{"formula": "GeSiAsP", "space_group": "P3m1", "property": "one free layer's structure and bands, and the energy to peel it off the crystal", "method": {"name": "r²SCAN+rVV10, with HSE06 for the gap that is marked so", "program": "dft", "known_error": "In our tests its exfoliation energies lay within the wide scatter of measurements for three crystals and 35% under the one measurement for a fourth, the gaps of 11 monolayers were on average a fifth narrower than tunnelling spectra give on a substrate (which itself narrows them), and the ionisation energies of three dichalcogenides were within 0.15 eV of the usual values on a substrate, so that with the narrow gaps their affinities came out 0.4 to 0.6 eV too large, while wide-gap BN's ionisation energy was 1.5 eV too small. Those tests were all without HSE06."}, "notes": ["The layer is polar, so its ionisation energies and affinities are for its lower face and then its upper one, by the heights in its structure.", "The layer's values leave out spin–orbit coupling.", "The layer was relaxed with about 14 Å of vacuum between its images, keeping its symmetry, and wasn't tested for distortions or unstable vibrations. Its cell is converged to about 0.3% by its stress, with any steps made between relaxations in fixed cells.", "The space group and the ground state are the bulk crystal's, as are the sizes of the errors in the later notes, though their warnings about the method hold for the layer too."], "caution": "Some of these results are doubtful; see the notes after them.", "structure": {"free_layer": {"layer_group_in_its_standard_setting": "p3m1", "cell": {"a": 3.637, "b": 3.637, "gamma": 120.0}, "columns": ["element", "x", "y", "height_Å"], "atoms": [["Ge", 0.0, 0.0, -1.079], ["Si", 0.0, 0.0, 1.297], ["As", 0.6667, 0.3333, -2.243], ["P", 0.3333, 0.6667, 2.243]], "relaxed_in": "r²SCAN+rVV10"}, "bulk_crystal": {"cell": {"a": 3.648, "c": 7.765}, "sites": [["Ge", "1a", 0, 0, 0], ["Si", "1a", 0, 0, 0.3059], ["As", "1b", "1/3", "2/3", 0.8506], ["P", "1c", "2/3", "1/3", 0.4272]], "relaxed_in": "r²SCAN+rVV10", "starting_structure": "a calculated one from the Alexandria database"}}, "values": {"exfoliation_energy_meV_per_Å2": 16.2, "exfoliation_energy_meV_per_atom": 47, "exfoliation_energy_from_a_better_stacking_meV_per_Å2": 17.6, "layer_band_gap_eV": 1.34, "layer_gap_is_direct": false, "layer_least_direct_gap_eV": 2.32, "layer_valence_top_at": "Γ", "layer_conduction_bottom_at": "M", "layer_band_gap_hse06_eV": 1.72, "layer_ionisation_energy_eV": [5.52, 5.63], "layer_electron_affinity_eV": [4.18, 4.29], "layer_step_in_vacuum_level_eV": 0.1, "layer_magnetic_order": "none", "layer_thickness_between_outermost_nuclei_Å": 4.49, "layer_strain_when_freed_percent": -0.3, "layer_spacing_in_the_crystal_Å": 7.77, "shortest_contact_between_layers_Å": 3.9}, "ground_state": {"method": "r²SCAN+rVV10", "program": "dft", "energy_above_hull_meV_per_atom": 53, "magnetic_order": "none"}, "notes_on_the_results": {"notes": ["By an estimate from runs of rigid layers, the crystal would gain 1.4 meV/Å² by sliding its layers to another stacking.", "Where the edges lie is less sure than the gap, since other valleys may come close.", "In HSE06, by the DFT code, at the same positions and without spin–orbit coupling or a dipole correction, the layer's gap is 1.72 eV, indirect by 0.95 eV. The crystal's gap in HSE06 is 0.72 eV.", "The shortest contact between the crystal's layers is As–P, which may be partly a chemical bond, unlike those in the van der Waals crystals of our tests.", "The remaining notes are on the crystal's structure and ground state.", "In r²SCAN+rVV10, a gap as narrow as this crystal's is often half the real one, or less."]}, "run_times": {"this_property": ["r²SCAN+rVV10 single point, 7 runs (4 atoms): from 5 s to 14 s (both of those: 405 k-points) on 4 vCPUs (AMD EPYC), summing to 55 s.", "r²SCAN+rVV10 relaxation in a fixed cell, 3 runs (4 atoms, 81 k-points, cell with vacuum): from 9 s to 13 s (both of those: 4 steps) on 4 vCPUs (AMD EPYC), summing to 32 s.", "r²SCAN+rVV10 single point with band energies, 2 runs (4 atoms, 49 k-points, cell with vacuum): 7 s (bands at 39 k-points) and 8 s (bands at 16 k-points) on 4 vCPUs (AMD EPYC).", "HSE06 single point with band energies, 2 runs (4 atoms): 16 s (243 k-points, bands at 3 k-points) and 28 s (144 k-points, bands at 2 k-points) on 16 vCPUs (AMD EPYC).", "Together these used 19 vCPU-minutes."]}}